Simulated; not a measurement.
{"formula": "SrLaMnO4", "space_group": "I4mm", "property": "band gap", "method": {"name": "HSE06, without phonons or spin–orbit coupling", "program": "dft", "known_error": "In our tests HSE06 and r²SCAN disagreed on which magnets are half-metals, as on Co₂MnSi and Co₂FeSi, and we have no test of one spin's gap against measurement."}, "notes": ["HSE06 exaggerates a metal's splitting of the spins, and can make a half-metal of one that really has no such gap, or no moments.", "The calculation keeps the crystal's symmetry, so it could miss a gap that needs orbitals or charges to order, or atoms to pair.", "The remaining notes are on the crystal's structure and ground state.", "r²SCAN+U can choose the wrong magnetic order, or give one to a crystal that really has none."], "caution": "The crystal's structure or ground state is in some doubt; see the notes after the results.", "values": {"band_gap_eV": 0.0, "gap_of_one_spin_eV": 4.22, "sizes_of_the_largest_moments_within_atomic_spheres_μB": {"Mn": 3.32}}, "measured": ["Measured on SrLaMnO4 (alloy, I4/mmm): ordered moment 3.3 μB (for Mn, powder neutron diffraction).", "Measured on LaSrMnO4 (alloy, I4/mmm): ordered moment 3.21 μB (for Mn, 20 K, single-crystal neutron diffraction)."], "structure": {"cell": {"a": 3.847, "c": 12.774}, "sites": [["Sr", "2a", 0, 0, 0], ["La", "2a", 0, 0, 0.2856], ["Mn", "2a", 0, 0, 0.639], ["O", "2a", 0, 0, 0.4682], ["O", "2a", 0, 0, 0.8093], ["O", "4b", 0, 0.5, 0.1469]], "relaxed_in": "r²SCAN+U (U = 1.7 eV on Mn)", "starting_structure": "a calculated one from the Alexandria database"}, "ground_state": {"method": "r²SCAN+U", "program": "dft", "energy_above_hull_meV_per_atom": 1, "band_gap_eV": 0.0, "magnetic_order": "ferromagnetic", "kind_of_order_is_decided_in_this_method": false}, "notes_on_the_results": {"notes": ["It is a half-metal in HSE06: the minority spin has a gap of 4.22 eV, with the Fermi level about 1.8 eV above the gap's lower edge.", "In r²SCAN+U it is a half-metal too.", "The remaining notes are on the crystal's structure and ground state.", "The magnetic order is undecided, since the lowest states are too close to rank with confidence.", "The Mn ions lie on a symmetry axis and, by a rough count from the net moment, may have their d level partly filled, and no run started from a Jahn–Teller distortion that alternates from ion to ion. So r²SCAN+U could have missed a gap that needs such a distortion, or an order of the orbitals or charges.", "The crystal comes out as a metal with its U, which suits insulators: a U favours moments, and an order of charges or orbitals that would open a gap can be missed."]}, "run_times": {"this_property": ["HSE06 single point with band energies, 2 runs (7 atoms, 147 k-points, bands at 6 k-points, spin-polarised): 2.1 to 2.3 min each on 16 vCPUs (AMD EPYC).", "PBEsol+U single point, 2 runs (7 atoms, 32 k-points, spin-polarised): 6 to 7 s each on 4 vCPUs (AMD EPYC).", "PBEsol+U search for the lowest filling of the orbitals (7 atoms, 32 k-points, spin-polarised, light settings): 5 s on 4 vCPUs (AMD EPYC).", "Together these used 72 vCPU-minutes."]}}